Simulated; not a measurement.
{"formula": "Sr3AuIn3Ge2", "space_group": "P-62m", "property": "optical response and colour of a metal", "method": {"name": "r²SCAN", "program": "dft", "known_error": "In our tests on 21 metals, its reflectance near 633 nm missed the measured one by 4 percentage points in the median, but by 19 to 28 in copper, TiN and AuAl₂, and in an earlier test by 38 in VN."}, "notes": ["The spectrum is that of independent particles, without local fields or spin–orbit coupling. The free electrons' damping isn't calculated, but taken as 0.1 eV. The transitions between bands are smeared by 0.1 eV, and their lifetimes, which would smooth peaks and dips, are left out.", "A reflectance is a flat surface's at normal incidence, and the colour is that of its mirror reflection in daylight. They and ε are means over polarisations. The film is free-standing and has that mean ε, and the sunlight is AM1.5G. The sphere is far smaller than the wavelength, and a value for a range is a mean over photon energy. The dip is the lowest clear local minimum from 390 to 750 nm, and its place is only rough.", "The lowest plasmon is taken as the first energy at which ε₁ rises through zero with an ε₂ under 2, or under 5 if that zero is sharp. The strongest peak of energy loss can lie far higher. Over 8 eV ε₁ often grazes zero, so the plasmon can be many eV wide, and another zero could have counted. Its energy hasn't been tested against measurement."], "structure": {"cell": {"a": 7.626, "c": 4.665}, "sites": [["Sr", "3f", 0.4175, 0, 0], ["Au", "1a", 0, 0, 0], ["In", "3g", 0.7559, 0, 0.5], ["Ge", "2d", "1/3", "2/3", 0.5]], "relaxed_in": "r²SCAN", "starting_structure": "a calculated one from the Alexandria database"}, "values": {"unscreened_plasma_energy_of_free_electrons_eV": 2.77, "least_unscreened_plasma_energy_over_polarisations_eV": 2.53, "polarisation_of_plasmon_and_onset": "along c", "lowest_plasmon_eV": 11.98, "interband_onset_eV": 0.42, "reflectance_percent": {"450 nm": 55, "550 nm": 60, "633 nm": 63, "650 nm": 62}, "permittivity_at_633_nm": {"ε1": -3.3, "ε2": 32}, "dip_in_reflectance": {"wavelength_nm": 420, "reflectance_percent": 54}, "interband_ε2": {"0.5 eV": 5.8, "0.75 eV": 17, "1 eV": 26, "1.25 eV": 38, "1.5 eV": 33, "2 eV": 30, "3 eV": 14, "5 eV": 4.3}, "plasmonic_quality_−ε1/ε2_at_633_nm": 0.1, "colour_CIELAB": {"L*": 82, "a*": 1, "b*": 5, "C*": 5}, "sunlight_absorbed_by_an_opaque_piece_percent": 43, "daylight_through_a_10_nm_film_percent": 19, "width_of_hyperbolic_range_eV": 0.04, "absorption_of_a_small_sphere_in_water_um2_per_um3": {"400 to 700 nm": 15, "700 to 1350 nm": 3.3}, "mean_interband_ε2_from_800_to_2500_nm": 26}, "ground_state": {"method": "r²SCAN", "program": "dft", "energy_above_hull_meV_per_atom": 18, "magnetic_order": "none"}, "notes_on_the_results": {"notes": ["The free electrons' plasma energy is 2.77 eV (2.5 across c and 3.2 along c). The plasmon is given for light polarised along c, where the crystal conducts best. That polarisation's ε₁ first rises through zero at 0.57 eV, but with an ε₂ of 10 that is too damped to count as a plasmon. The lowest zero that is sharp, or has little loss, is the plasmon at 11.98 eV.", "Up to 8 eV, the mean ε₂ of the transitions between bands has a local peak of 38 at 1.3 eV. For light polarised along c, the ε₂ of the transitions between bands first reaches 1 at 0.42 eV. A clear window, in which it stays under 1 just above the plasmon, is looked for only where the plasmon lies under 5 eV.", "The absorption of a small sphere of it in water has no strong, clear peak between 0.5 and 5 eV, but rises to 141 μm² per μm³ by 5 eV. The sphere's plasmon needs ε₁ near −3.5 and a small ε₂.", "From 3.54 eV to 4.29 eV, ε₁ is negative for one polarisation and positive for another, and that is the widest of several such stretches. But to count as hyperbolic it has to be larger in size than ε₂ in both, and no such range is 0.05 eV wide. Within that stretch it comes nearest at 3.72 eV, where ε is −6.1 + 7.9i across c and 1.6 + 7.8i along c."]}, "run_times": {"this_property": ["r²SCAN single point with independent-particle optics (9 atoms, 360 k-points, 139 bands, k·p interpolation between the k-points): 2.0 min on 4 vCPUs (AMD EPYC)."]}}